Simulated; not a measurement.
{"formula": "ScTiO3", "space_group": "R-3", "property": "electric field gradients and quadrupole couplings", "method": {"name": "r²SCAN+U (U = 1.4 eV on Ti)", "program": "dft", "known_error": "In our tests on 74 crystals, none a known magnet or with a U, 83 quadrupole couplings lay typically 10% from the measured ones, but small ones can be far off, and in four salts with nearly degenerate d orbitals Fe's Mössbauer splittings were mostly 1.6 to 3 times too large."}, "notes": ["The gradients are for atoms at rest. Vzz is the tensor's principal value of largest size. A coupling is the size of eQVzz/h, for the isotope's tabulated quadrupole moment Q (Stone, IAEA, INDC(NDS)-0833, 2021).", "The gradients are those of the magnetic state, whose order, uneven filling of the orbitals or slight distortion can give a site a gradient or an asymmetry that the structure's symmetry forbids. Where it makes a site's atoms differ, the largest is given. An NQR line leaves out the hyperfine field of that order, which would split it.", "The remaining notes are on the crystal's structure and ground state.", "r²SCAN+U can choose the wrong magnetic order, or give one to a crystal that really has none.", "A U can give moments to a compound with one d electron that really has none, as it does the metal SrVO₃, and VO₂, whose ions really pair."], "caution": "The crystal's structure or ground state is in some doubt; see the notes after the results.", "values": {"sites": {"Sc": {"Vzz_1e21_V_per_m2": 1.74, "asymmetry": 0.0, "Vzz_axis": "along c", "isotope": "45Sc", "quadrupole_coupling_size_MHz": 9.23, "highest_NQR_line_MHz": 1.98}, "Ti": {"Vzz_1e21_V_per_m2": -6.99, "asymmetry": 0.0, "isotope": "49Ti", "quadrupole_coupling_size_MHz": 41.7, "highest_NQR_line_MHz": 8.94}, "O": {"Vzz_1e21_V_per_m2": -2.02, "asymmetry": 0.15, "isotope": "17O", "quadrupole_coupling_size_MHz": 1.25, "highest_NQR_line_MHz": 0.374}}}, "structure": {"cell": {"a": 5.281, "c": 13.923}, "sites": [["Sc", "6c", 0, 0, 0.1443], ["Ti", "6c", 0, 0, 0.3501], ["O", "18f", 0.005, 0.3061, 0.2522]], "relaxed_in": "r²SCAN+U (U = 1.4 eV on Ti)", "starting_structure": "a calculated one from the Alexandria database"}, "ground_state": {"method": "r²SCAN+U", "program": "dft", "energy_above_hull_meV_per_atom": 33, "magnetic_order": "antiferromagnetic"}, "notes_on_the_results": {"notes": ["The remaining notes are on the crystal's structure and ground state.", "The electrons with a U may settle in several states, and this is the lowest that a search found in this cell."]}, "run_times": {"this_property": ["r²SCAN+U single point with electric field gradients (20 atoms, 196 k-points, spin-polarised): 10 s on 16 vCPUs (AMD EPYC)."]}}